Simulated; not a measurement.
{"formula": "Ba2AlNbO6", "space_group": "Fm-3m", "property": "point defect", "of": {"defect": "K on Ba's site"}, "method": {"name": "HSE06 supercell at one k-point, with the atoms held where r²SCAN left them after a search in PBEsol, and corrected for its size", "program": "VASP 6.6.1, with our DFT code for the band gap and the permittivities, and pydefect 0.10.1 for the correction", "known_error": "Only two deep acceptors' levels were checked, which were 0.06 and 0.13 eV deeper than measured; it binds localised holes less deeply than our study in r²SCAN, by up to 2 eV in the widest gaps."}, "notes": ["Charges from +1 to −1 were calculated, in a supercell of 60 atoms whose images lie 9.8 Å apart. There, at one mean-value k-point, away from Γ, VASP relaxed nine defect structures with PBEsol, and then, with r²SCAN, the best at each charge that the defect held. A relaxation stops, often at its first step in the second functional, once it is predicted to gain under 4 meV more in the first or 8 meV in the second, and that gain is counted. One that runs out of steps may have up to 50 meV left. The size correction (after Kumagai and Oba) uses a static permittivity of 28.", "This K has no valence electron left to give once the defect's charge is −1, so at +1 the further holes are on the host's atoms. Only the nearest neighbours are listed, so longer bonds may be left out.", "In such a compound of Nb, HSE06's gap may be too wide as well as too narrow, and the levels' depths err with it.", "The remaining notes are on the crystal's structure and ground state.", "In a wide-gap oxide of Ti, V, Nb, Ta, Mo or W, the gap in r²SCAN is typically 0 to 15% below the measured edge of absorption, by our tests."], "caution": "Some of these results are doubtful; see the notes after them.", "structure": {"cell": {"a": 7.976}, "sites": [["Ba", "8c", 0.25, 0.25, 0.25], ["Al", "4a", 0, 0, 0], ["Nb", "4b", 0.5, 0.5, 0.5], ["O", "24e", 0.2476, 0, 0]], "relaxed_in": "r²SCAN", "starting_structure": "a calculated one from the Alexandria database"}, "values": {"host_band_gap_eV": 4.49, "stable_charges": null, "transition_levels": [{"charges": "+1/-1", "above_valence_band_eV": null, "below_conduction_band_eV": null}]}, "ground_state": {"method": "r²SCAN", "program": "our DFT code", "energy_above_hull_meV_per_atom": 10, "magnetic_order": "none"}, "notes_on_the_results": {"notes": ["VASP then ran HSE06 on three of the defect's structures and on the perfect cell, with the atoms held. Those are the states that were stable in r²SCAN or might become so, and the hybrid hasn't tested any other charge. The valence-band top is the perfect cell's highest level, moved by r²SCAN's step from its k-point to the true top, and the gap of 4.5 eV is HSE06's by our DFT code.", "As the Fermi level rises through the gap, the defect's charge seems to go from +1 to −1. (+1/−1) isn't settled: at a charge of 0, the study in r²SCAN, with self-interaction taken out, traps its hole, and the hybrid binds it less than that study does, and by under 0.6 eV if at all, on a structure from that study. Whatever that state's energy, the charges +1 and −1 cross 0.32 eV above the valence-band top and 4.16 eV below the conduction-band bottom, so the acceptor level is at least that deep. The charge of +1 may not be stable at all, since the state at a charge of 0 may lie lower.", "Counting from the valence-band top, the study from r²SCAN's energies, in the same gap, has (+1/0) unsettled at 0.06 eV; (0/−1) at 0.47 eV. That study's energy at a charge of 0 isn't plain r²SCAN's, whose self-interaction tends to spread a carrier. The trapped hole's energy is taken from its orbital, as calculated in the same structure without that carrier.", "At a charge of −1, it has 12 O at 2.83 Å, 4 Nb at 3.40 Å and 4 Al at 3.44 Å, where Ba had 12 O at 2.82 Å, 4 Al at 3.45 Å and 4 Nb at 3.45 Å. At a charge of +1, it has 12 O at 2.60 to 3.02 Å, where Ba had 12 O at 2.82 Å, and two O have formed a bond of 1.57 Å.", "At a charge of +1, HSE06 leaves a force of 1.0 eV/Å, net of any in the perfect cell, on an atom, so that state might gain up to some tenths of an eV by relaxing. With self-interaction taken out, the study in r²SCAN traps a hole 0.47 eV from the valence-band top, at a charge of 0. Methods can differ by half an eV or more on such a carrier, even on one structure.", "These further numbers aren't settled. A state at a charge of 0 isn't counted, since a carrier is bound less than in r²SCAN with its self-interaction taken out. If it is counted, then by HSE06's own states, at +1, 0 and −1, the metastable (0/−1) lies 0.27 eV above the valence-band top."]}, "run_times": {"this_property": ["Our DFT code, r²SCAN single point (10 atoms, 4×4×4 k-mesh): 4 s on 4 vCPUs (AMD EPYC).", "Our DFT code, HSE06 single point (10 atoms, 4×4×4 k-mesh): 10 s on 16 vCPUs (AMD EPYC).", "Our DFT code, r²SCAN single point with band energies (10 atoms, 5×5×5 k-mesh, bands at 4 k-points): 6 s on 4 vCPUs (AMD EPYC).", "Our DFT code, r²SCAN DFPT Γ-point phonons, permittivity and Born charges with their ground state (10 atoms, 4×4×4 k-mesh, further k-points of its own for the field's response): 22 s on 4 vCPUs (AMD EPYC).", "pydefect, finite-size charge corrections, 14 runs: 2 to 4 s each on 4 vCPUs, summing to 31 s.", "Its runs, timed or not, include those on the perfect crystal, and the semilocal search for the defect's structures."]}}